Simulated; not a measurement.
{"formula": "In2Te2Se", "space_group": "Cc", "property": "refractive index and optical absorption", "method": {"name": "r²SCAN+rVV10 by independent particles, moved to HSE06's gap, without excitons, local fields, phonons or spin–orbit coupling", "program": "dft", "known_error": "In our tests on 54 crystals with direct gaps over 1.2 eV, it missed the refractive index measured below the gap by 3% on average, while Abbe numbers were about a quarter too high, and absorption near the edge was often only half the measured."}, "notes": ["If p, d or f levels of Te form a band edge, spin–orbit coupling mixes them, which can shrink the spread between polarisations.", "The onsets share the error of HSE06's gap. In our tests on 150 semiconductors to which it gave 1 to 4 eV, HSE06 missed the measured gap by 0.3 eV on average, and was up to about 1 eV too narrow in ionic ones.", "The remaining notes are on the crystal's structure and ground state.", "The gap in r²SCAN+rVV10 is typically 20 to 30% too narrow, by our tests.", "With spin–orbit coupling a gap in r²SCAN+rVV10 is usually too narrow, so it needn't be nearer the real one than the gap without."], "caution": "Some of these results are doubtful; see the notes after them.", "structure": {"cell": {"a": 7.445, "b": 12.829, "c": 7.536, "beta": 109.44}, "sites": [["In", "4a", 0, 0.0895, 0], ["In", "4a", 0.046, 0.2575, 0.5094], ["Te", "4a", 0.1494, 0.2773, 0.9034], ["Te", "4a", 0.1939, 0.076, 0.3937], ["Se", "4a", 0.1397, 0.4185, 0.3629]], "relaxed_in": "r²SCAN+rVV10", "starting_structure": "a calculated one, made by putting other elements into a structure from the Materials Project or the Crystallography Open Database and relaxing it with the learned potential PET-OMat"}, "values": {"refractive_index_at_long_wavelengths": 2.84, "electronic_permittivity": 8.08, "refractive_index_at_589_nm": 3.35, "refractive_index_at_589_nm_by_polarisation": {"along b": 3.31, "at 9° from c": 3.35, "nearly perpendicular to the bc plane": 3.38}, "birefringence_at_long_wavelengths": 0.027, "birefringence_at_589_nm": 0.077, "abbe_number": null, "onset_of_direct_absorption_at_1_per_μm_eV": 1.78, "onset_above_band_gap_eV": 0.09, "onset_of_direct_absorption_at_10_per_μm_eV": 2.5, "direct_absorption_at_589_nm_per_μm": 3.7, "efficiency_of_an_ideal_solar_cell_0.5_μm_thick_by_direct_absorption_percent": 25.7}, "ground_state": {"method": "r²SCAN+rVV10", "program": "dft", "energy_above_hull_meV_per_atom": 11, "magnetic_order": "none"}, "notes_on_the_results": {"notes": ["Every transition is moved up by 0.39 eV, which makes the least direct gap 1.69 eV, as in HSE06. That is also its band gap.", "The transition across r²SCAN+rVV10's least direct gap, at Γ, is allowed: its Kane energy 2|p|²/m is 2.57 eV, as a mean over polarisations. Another strong transition lies only 0.04 eV higher, and isn't counted.", "Some polarisation reaches 1 per μm at 1.72 eV, and at 2.00 eV all of them do, a spread of 0.28 eV. The first polarisation lies along b and the last at 30° from a, 90° apart.", "Up to 9 eV, the mean ε₂, smoothed, has a peak of 12 at 4.6 eV.", "Light of 589 nm lies above the direct gap, so the index there is the real part of a complex one, which we haven't tested and which can change fast with the wavelength. The mean index rises by 0.4652 from 656 to 486 nm, for an Abbe number of 5.0, which doesn't count, since the crystal absorbs at or near those wavelengths.", "Sunlight (AM1.5G) offers 22.9 mA/cm² above the band gap of 1.69 eV, of which a film 500 nm thick on a mirror, with no reflection at its front, absorbs 20.1. With only the radiative loss of a perfect absorber with that gap, a film's efficiency would be 25.7%.", "Spin–orbit coupling, which is left out, narrows the least direct gap by 0.20 eV, and may move the onsets by as much. The absorption at 589 nm could then be much stronger."]}, "run_times": {"this_property": ["HSE06 single point with band energies (10 atoms, 60 k-points, bands at 3 k-points): 33 s on 32 vCPUs (AMD EPYC).", "r²SCAN+rVV10 single point with independent-particle optics, 2 runs (10 atoms, 60 k-points): 43 s (1 k-point for the optics, 17 empty bands) and 14 min (59 empty bands) on 4 vCPUs (AMD EPYC).", "Together these used 76 vCPU-minutes."]}}